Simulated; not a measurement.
{"formula": "Rb3Sm2TmTe6", "space_group": "C2/m", "property": "effective masses", "method": {"name": "r²SCAN+rVV10 without spin–orbit coupling or phonons, as the bare bands' conductivity masses, averaged over each edge's carriers at 300 K", "program": "Our DFT code and BoltzTraP2 26.3.1", "known_error": "We have no test with 4f electrons in the core, and in our tests against HSE06 with spin–orbit coupling, r²SCAN's mean masses were 8% off for the electrons of 12 semiconductors and 13% off for the holes of nine, which were mostly too light."}, "notes": ["A carrier's mass is the harmonic mean over directions.", "The distance to the next band is the least at one k-point, among the states within 0.1 eV of the edge.", "Spin–orbit coupling on its heavy atoms can change the masses markedly.", "Real 4f levels, which are left out, can lie within the gap, and then take the place of a band edge.", "Coordinates of k are in the reciprocal axes of the conventional cell.", "The remaining notes are on the crystal's structure and ground state.", "Sm and Tm are calculated as trivalent, with their 4f electrons held in the core, so those moments and levels are left out. Their PAW files are pslibrary's, regenerated with an added f projector that was set by agreement with VASP.", "Sm's empty 4f level may really lie below the conduction band, and narrow the gap. Tm's empty 4f level may really lie below the conduction band, and narrow the gap.", "The ground state leaves out spin–orbit coupling, which may narrow its gap.", "The gap in r²SCAN+rVV10 is typically 20 to 30% too narrow, by our tests."], "structure": {"cell": {"a": 7.818, "b": 13.542, "c": 8.831, "beta": 107.17}, "sites": [["Rb", "2a", 0, 0, 0], ["Rb", "4g", 0, 0.3307, 0], ["Sm", "4h", 0, 0.1663, 0.5], ["Tm", "2d", 0, 0.5, 0.5], ["Te", "4i", 0.2425, 0, 0.7041], ["Te", "8j", 0.2304, 0.3371, 0.7029]], "relaxed_in": "r²SCAN+rVV10", "starting_structure": "a calculated one from the Alexandria database"}, "values": {"electron_mass_mₑ": 0.49, "electron_masses_by_direction_mₑ": {"along a": 0.42, "along b": 0.43, "normal to the ab plane": 0.73}, "electron_density_of_states_mass_mₑ": 1.3, "effective_density_of_conduction_states_at_300_K_per_cm3": 3.9e+19, "conduction_bottom_at": "zone-boundary point k = (0, 1, 0)", "distance_to_the_next_conduction_band_eV": 0.19, "hole_mass_mₑ": 0.53, "hole_masses_by_direction_mₑ": {"along a": 0.38, "along b": 0.38, "normal to the ab plane": 2.5}, "hole_density_of_states_mass_mₑ": 1.0, "effective_density_of_valence_states_at_300_K_per_cm3": 2.6e+19, "valence_top_at": "Γ", "distance_to_the_next_valence_band_eV": 0.0}, "ground_state": {"method": "r²SCAN+rVV10", "program": "our DFT code", "energy_above_hull_meV_per_atom": 1, "magnetic_order_without_4f_moments": "none"}, "notes_on_the_results": {"notes": ["Two bands meet at the valence top, to within 5 meV."]}, "run_times": {"this_property": ["Our DFT code, r²SCAN+rVV10 single point with band energies, 6 runs (12 atoms, 3×3×3 k-mesh): from 6 s (bands at 39 k-points) to 48 s (bands at 320 k-points) on 16 vCPUs, summing to 2.5 min.", "BoltzTraP2, band interpolation and Boltzmann transport (12 atoms, 6 bands, 794 irreducible k-points): 17 s on 4 vCPUs (AMD EPYC).", "Together these used 40 vCPU-minutes."]}}